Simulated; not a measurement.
{"material": "amorphous Si₇₉N₁₆H₅ at 2.418 g/cm³", "family": "covalent amorphous films", "design": {"base": "Si", "second": "H", "second_percent": 5, "third": "N", "third_percent": 16, "fourth": null, "fourth_percent": 0, "packing": 99}, "nominal_atomic_percent": {"H": 5.0, "N": 16.0, "Si": 79.0}, "method": "One cell of this glass, which learned potentials quenched from the melt and DFT then relaxed. One cell's values scatter about the glass's. Springs hindered gas molecules from forming while it was hot, and where there is Si they also hinder any O from bonding to C or H. The density is an input. So fast a quench leaves far more dangling bonds than a real film has, and the composition may really crystallise or unmix. VASP then calculated the cells in r²SCAN+rVV10 at one k-point, without spin. A cell counts as relaxed if no force is over 0.15 eV/Å. A learned potential proposes how the ions follow a strain or a field, and directions in which it slides are pinned. That can leave one cell's modulus a fifth too high. The moduli are Voigt's averages, an upper bound. Neighbours are counted within 0.4 Å of the sum of their covalent radii but not across four-membered rings, and their means are over the atoms other than hydrogen. The mean bond length averages each kind of bond's median, and leaves out bonds to hydrogen. The formation energy is from the elements' crystals and molecules, whose runs had their own cutoff and k-meshes, with no correction. The electrons' responses are plain r²SCAN's. The spectrum is of independent electrons on a finer mesh, with the empty bands raised by HSE06's shift. The index is at 633 nm, from ε∞ in a finite field, with that spectrum's dispersion. A defect's absorption can pull a cell's index below √ε∞.", "check_against_measurements": {"summary": "Against measurements on deposited films, at their measured densities, this method's mean error, and its root-mean-square error in a change, were: Young's modulus 15% high and 31% (9 cases, and 4 with no value); index 31% high and 76% (10 cases, and 7 with no value); dielectric constant κ 4% low and 23% (13 cases, and 1 with no value). Over amorphous materials of all sorts, they were 1% high and 2% for 50 bond lengths, and 1% high and 13% for 53 coordination numbers. The index did no better than predicting no change. No formation energy or thermal conductivity was compared.", "properties": {"Young's modulus": {"bar": "missed, with an error in a change of 31%, against a bar of 22% and 143% for predicting no change", "least_change_taken_as_resolved": "37%"}, "dielectric constant κ": {"bar": "missed, with an error in a change of 23%, against a bar of 15% and 40% for predicting no change", "least_change_taken_as_resolved": "27%"}, "mean bond length": {"bar": "missed, with an error in a change of 2.7% among films, against a bar of 2% and 22% for predicting no change", "least_change_taken_as_resolved": "4%"}, "mean coordination number": {"bar": "missed, with an error in a change of 13% (15% among films), against a bar of 10% and 69% for predicting no change", "least_change_taken_as_resolved": "17%"}}, "failed": {"refractive index": "an error in a change of 76%, against a bar of 3.5% and 18% for predicting no change"}}, "atoms_in_the_cell": {"H": 5, "N": 17, "Si": 83}, "density_g_per_cm3": 2.418, "youngs_modulus_gpa": 123.048, "mean_coordination": 3.85, "mean_bond_length_angstrom": 2.2, "formation_energy_ev_per_atom": -0.047, "pressure_gpa": 0.719, "bulk_modulus_gpa": 86.255, "shear_modulus_gpa": 48.742, "hse06_gap_between_levels_at_gamma_ev": 0.3, "failures": ["It gave no response to a field. Its ε∞ was very uneven or far too large, as a level in the gap can make it, and is left out."], "structure_from_the_learned_potential": {"cubic_cell_side_angstrom": 12.091, "positions_angstrom": {"H": [[5.64, 0.762, 3.429], [7.257, 4.555, 1.941], [11.238, 1.874, 4.638], [0.508, 3.156, 5.518], [1.562, 11.183, 4.437]], "N": [[11.216, 11.705, 7.498], [2.6, 9.525, 8.427], [12.08, 5.507, 6.962], [9.535, 10.329, 3.352], [0.267, 9.085, 7.081], [7.246, 8.864, 3.882], [8.464, 11.545, 7.221], [11.317, 5.22, 9.687], [4.817, 6.649, 7.859], [1.076, 7.478, 9.381], [11.392, 2.673, 10.94], [2.709, 4.699, 7.618], [7.265, 11.332, 4.775], [2.291, 7.232, 6.753], [1.874, 5.204, 4.91], [7.159, 11.202, 1.971], [0.565, 3.135, 8.451]], "Si": [[10.142, 8.781, 9.382], [3.423, 1.047, 5.751], [4.711, 4.144, 10.136], [0.4, 6.839, 0.174], [10.868, 10.35, 2.241], [2.191, 9.719, 2.033], [8.493, 12.071, 8.907], [1.684, 5.63, 6.564], [0.177, 3.286, 2.252], [6.712, 0.832, 4.469], [5.931, 8.06, 1.075], [10.827, 6.535, 6.201], [3.104, 10.958, 5.149], [1.662, 10.422, 9.643], [8.426, 2.064, 3.345], [5.38, 0.935, 8.412], [9.585, 6.706, 2.298], [11.712, 10.214, 8.263], [2.728, 6.189, 3.754], [9.778, 4.935, 0.708], [8.185, 5.81, 11.335], [7.762, 3.676, 8.283], [7.325, 10.565, 6.362], [11.538, 7.999, 2.004], [1.268, 4.673, 0.612], [8.213, 7.738, 0.641], [0.779, 11.37, 2.876], [5.803, 7.092, 9.225], [11.503, 4.373, 8.14], [6.405, 4.358, 11.77], [4.04, 7.564, 6.618], [2.639, 3.561, 11.016], [5.983, 9.392, 9.713], [10.553, 0.885, 8.549], [9.481, 9.483, 11.7], [4.563, 3.028, 2.501], [8.116, 10.102, 10.051], [1.536, 8.252, 7.908], [2.855, 2.132, 3.777], [3.711, 9.8, 7.101], [3.302, 4.957, 1.865], [2.243, 3.417, 8.672], [4.196, 6.334, 10.742], [7.14, 1.782, 9.637], [11.435, 4.389, 11.225], [1.469, 1.322, 1.994], [10.055, 9.803, 4.958], [9.89, 1.759, 5.254], [5.021, 5.962, 0.734], [5.664, 8.463, 3.345], [4.423, 4.951, 7.908], [10.015, 2.894, 1.732], [0.129, 1.913, 9.623], [6.755, 3.764, 3.109], [4.875, 1.388, 0.806], [7.926, 5.951, 9.028], [6.774, 5.275, 4.846], [4.871, 6.732, 4.602], [11.942, 8.502, 5.457], [2.736, 1.421, 12.016], [6.112, 3.957, 6.657], [9.148, 7.445, 7.64], [3.143, 1.392, 8.104], [4.164, 10.252, 3.167], [8.164, 8.456, 5.475], [2.132, 7.437, 10.821], [2.581, 9.529, 11.725], [8.145, 0.477, 1.425], [5.574, 10.783, 7.9], [10.132, 1.769, 11.76], [11.637, 6.915, 10.028], [6.936, 1.999, 11.977], [9.946, 11.7, 6.284], [2.002, 0.568, 9.977], [8.95, 6.327, 4.615], [4.938, 9.758, 11.824], [1.248, 3.687, 4.354], [9.792, 2.922, 7.355], [5.598, 1.755, 6.244], [5.451, 11.321, 1.508], [1.261, 8.059, 3.495], [10.112, 11.632, 0.42], [7.796, 10.411, 3.39]]}}, "structure_relaxed_by_dft": {"cubic_cell_side_angstrom": 12.091, "positions_angstrom": {"H": [[5.578, 0.751, 3.45], [7.185, 4.499, 1.937], [11.244, 1.847, 4.603], [0.387, 3.215, 5.472], [1.696, 10.845, 5.006]], "N": [[11.247, 11.73, 7.475], [2.608, 9.534, 8.438], [0.0, 5.519, 6.939], [9.496, 10.325, 3.344], [0.29, 9.087, 7.043], [7.227, 8.851, 3.849], [8.504, 11.464, 7.253], [11.286, 5.266, 9.631], [4.859, 6.663, 7.871], [1.078, 7.474, 9.351], [11.352, 2.769, 10.917], [2.725, 4.729, 7.625], [7.24, 11.311, 4.796], [2.334, 7.244, 6.745], [1.866, 5.207, 4.899], [7.159, 11.25, 1.974], [0.567, 3.165, 8.451]], "Si": [[10.101, 8.779, 9.247], [3.403, 1.074, 5.807], [4.739, 4.164, 10.151], [0.359, 6.773, 0.136], [10.681, 10.195, 2.102], [2.122, 9.771, 2.019], [8.55, 12.023, 8.939], [1.704, 5.649, 6.555], [0.174, 3.304, 2.21], [6.676, 0.797, 4.462], [5.927, 8.07, 1.078], [10.826, 6.519, 6.16], [3.176, 10.955, 5.239], [1.633, 10.414, 9.641], [8.398, 2.07, 3.366], [5.411, 0.932, 8.414], [9.524, 6.679, 2.313], [11.712, 10.213, 8.227], [2.742, 6.197, 3.759], [9.733, 4.926, 0.73], [8.224, 5.88, 11.319], [7.772, 3.658, 8.283], [7.317, 10.534, 6.392], [11.527, 7.879, 2.014], [1.336, 4.684, 0.624], [8.249, 7.816, 0.632], [0.531, 11.37, 2.637], [5.831, 7.133, 9.256], [11.492, 4.384, 8.108], [6.461, 4.386, 11.755], [4.084, 7.584, 6.628], [2.662, 3.592, 10.995], [6.143, 9.418, 9.831], [10.561, 0.899, 8.536], [9.881, 9.392, 11.833], [4.522, 2.974, 2.542], [8.336, 10.078, 10.228], [1.556, 8.264, 7.885], [2.77, 2.09, 3.807], [3.795, 9.815, 7.179], [3.345, 4.944, 1.892], [2.244, 3.445, 8.668], [4.201, 6.361, 10.74], [7.188, 1.755, 9.645], [11.377, 4.48, 11.192], [1.422, 1.308, 1.949], [10.035, 9.784, 4.942], [9.9, 1.731, 5.234], [5.054, 5.962, 0.726], [5.62, 8.492, 3.33], [4.444, 4.964, 7.925], [10.0, 2.856, 1.688], [0.103, 1.961, 9.63], [6.703, 3.738, 3.139], [4.863, 1.4, 0.796], [7.939, 5.945, 9.02], [6.756, 5.283, 4.849], [4.87, 6.752, 4.599], [11.928, 8.51, 5.428], [2.731, 1.45, 11.996], [6.103, 3.95, 6.652], [9.122, 7.426, 7.575], [3.175, 1.41, 8.172], [4.111, 10.287, 3.169], [8.121, 8.461, 5.455], [2.121, 7.419, 10.794], [2.575, 9.5, 11.735], [8.155, 0.513, 1.404], [5.644, 10.764, 8.004], [10.031, 1.821, 11.625], [11.59, 6.977, 9.95], [6.939, 2.031, 11.967], [9.963, 11.672, 6.27], [1.946, 0.566, 9.986], [8.929, 6.33, 4.611], [4.94, 9.779, 11.842], [1.199, 3.708, 4.336], [9.799, 2.899, 7.331], [5.597, 1.746, 6.244], [5.432, 11.345, 1.526], [1.253, 8.06, 3.476], [10.181, 11.729, 0.357], [7.762, 10.411, 3.388]]}}, "run_times": ["melt and quenches on learned NEPs in LAMMPS, and an anneal on PET-MAD-S 1.6, 6 runs (104 to 105 atoms): 4,062 to 5,066 s each on 4 vCPUs (AMD EPYC).", "r²SCAN+rVV10 relaxation in VASP, 6 runs (104 to 105 atoms): 424 to 1,007 s each on 16 vCPUs (AMD EPYC, Intel Xeon).", "r²SCAN response to a field in VASP, 3 runs (104 to 105 atoms): 1,109 to 3,440 s each on 16 vCPUs (AMD EPYC, Intel Xeon).", "r²SCAN+rVV10 force constants in VASP, 3 runs (104 to 105 atoms): 529 to 1,069 s each on 16 vCPUs (AMD EPYC, Intel Xeon).", "r²SCAN+rVV10 elastic constants in VASP, 6 runs (104 to 105 atoms): 894 to 1,395 s each on 16 vCPUs (AMD EPYC, Intel Xeon).", "HSE06 levels in VASP, 4 runs (104 to 105 atoms): 100 to 138 s each on 16 vCPUs (AMD EPYC, Intel Xeon).", "r²SCAN optical spectrum in VASP, 4 runs (104 to 105 atoms): 649 to 1,624 s each on 16 vCPUs (AMD EPYC).", "r²SCAN response to a field in VASP, with no result: 56 s on 16 vCPUs (Intel Xeon)."]}